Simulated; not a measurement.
{"material": "amorphous SiO₂/largely crystalline HfO₂ with an oxide layer of 50% Nd and 50% U, at 3.6×10¹⁴ cations/cm²", "family": "thinner and thicker dipole layers between amorphous silica and largely crystalline hafnia", "design": {"dopant": "U", "codopant": "Nd", "share": 50, "cations": 4}, "added_cations_1e14_per_cm2": {"Nd": 1.81, "U": 1.81}, "method": "Learned potentials made this structure. NEP89 quenched the two films, and PET-MAD relaxed them, and then, with every mass set to 25 u, melted the middle of the stack at 5000 K, held it at 3200 K for 4.5 ps, cooled it to 1400 K in 9 ps and then to 100 K, and relaxed it. r²SCAN in our DFT code at 500 eV (PAW, Γ point, dipole correction) then relaxed it for up to 12 steps, towards 0.12 eV/Å. Atoms tagged 0 stayed where the potentials put them, and those tagged 2 moved as one body. The undoped stacks' and crystalline oxides' values were calculated beforehand in our DFT code, with the same PAW files. A threshold shift is the vacuum step of a blank, which is the same stack with a layer of HfO₂, less this stack's. The learned potential is poor for open 4f shells, so it melted La in place of Nd, and only the DFT relaxation tells the two apart. There Nd is trivalent, with its 4f electrons held in the core, so their levels are left out of the gap. The blank's layer has as many cations as this one. What HSE06 adds to the blank is taken from a blank with eight. No cell was tested for whether bonds still join the silica to the hafnia.", "check_against_measurements": "At this dose the method failed its check. With La, Al and Y, mean shifts from the blank were 0.165 V off, where predicting no shift gives 0.166, though the three came out in the measured order. From the stack with no layer, which wasn't the check's zero, they were 0.05 V off. The measured values were interpolated or scaled from other doses, and the other elements and quantities are unchecked at this one. No measured shift was compared for Nd. No measured shift was compared for U.", "limits": "There is no silicon channel, gate metal or fixed charge, and the layer was put at the interface by hand. The potentials have no explicit long-range electrostatics. PET-MAD's energies favour large dipoles more than r²SCAN's do, so it probably exaggerates differences between layers. The slab's free faces can set its gap. The melt's height is fixed by an assumed volume for each oxide, which the added thickness mostly repeats.", "note": "This is one small glass. Its step scatters from glass to glass by 0.6 to 1.2 V, depending on the layer, so only the mean of many is a prediction. A state's shares are as our DFT code divides it among the atoms, and another division would give other shares.", "caution": "Some of these results are doubtful; see the notes after them.", "zero_of_the_shifts": "The blank only adds HfO₂ to HfO₂, which should shift nothing, yet its vacuum step lies 0.21 ± 0.05 V from that of the stack with no layer, for an unknown cause. So the zero of these shifts is unsure by about that much, and those from the blank were mostly more negative than the measured ones.", "threshold_shift_of_all_cells_V": {"mean": -0.228, "standard_error": 0.063, "cells": 125, "mean_from_the_stack_with_no_layer": -0.016}, "r2SCAN": {"vacuum_step_hafnia_less_silica_eV": -0.734, "slab_gap_eV": 1.084, "highest_filled_state_shares": {"O": 0.94, "Si": 0.0, "Hf": 0.06, "U": 0.0, "Nd": 0.0}, "lowest_empty_state_shares": {"O": 0.1, "Si": 0.0, "Hf": 0.01, "U": 0.89, "Nd": 0.0}, "threshold_shift_V": 0.049, "largest_force_left_eV_per_angstrom": 0.11, "dopants": {"Nd": {"effective_coordination_number": 4.56, "oxygen_bond_angstrom": 2.382, "share_of_its_oxygens_on_Si": 0.58, "share_of_its_oxygens_on_Hf": 0.58}, "U": {"effective_coordination_number": 4.67, "oxygen_bond_angstrom": 2.045, "share_of_its_oxygens_on_Si": 0.4, "share_of_its_oxygens_on_Hf": 0.6}}, "Si_O_Si_bridges": 43, "oxygens_on_one_Si": 10, "O_O_bonds": 0}, "structure_from_the_learned_potentials": {"cell_angstrom": [10.5, 10.5, 28.0], "elements": "O O O Si O Si Si Si O O O O O O Si O Si Si O O O O O O Si O Si O O Si Si Si O Si O O O Si Si O O O O O O O O Si O O O Si O Si O O O O O O Si O Si O Si O Si O Si O Si O O O O O O O Hf O O O O O O Hf Hf Hf O Hf O Hf O O Hf O O O O O O O O O O Hf O O Hf O O O O Hf O Hf Hf O O O O Hf O Hf O O Hf O O O Hf Hf O O Hf Hf Hf Hf O Hf Hf O O Hf O O O U O O O Nd O Nd O U O", "tags": "1010001111111110011110001100010101011111001110111010111000000010011100001121121121221222111112221212112112221122111122222121122111112122222122211111111111111", "positions_angstrom": [[1.456, 5.497, 10.032], [4.009, 0.845, 5.6], [1.216, 8.555, 14.528], [4.506, 9.771, 5.715], [3.148, 3.468, 6.067], [2.521, 4.906, 6.664], [2.993, 5.162, 9.595], [8.333, 3.039, 8.794], [5.523, 9.502, 16.778], [9.818, 6.284, 11.435], [9.387, 0.537, 10.842], [10.218, 9.1, 12.356], [3.278, 3.653, 10.138], [9.8, 6.574, 14.156], [3.536, 0.374, 12.747], [4.399, 2.02, 7.96], [7.486, 9.611, 5.906], [5.584, 1.64, 9.068], [0.952, 2.33, 10.314], [3.028, 1.585, 11.813], [7.57, 9.516, 12.129], [7.993, 0.663, 5.765], [10.472, 0.589, 6.149], [8.596, 8.468, 5.492], [6.014, 9.023, 12.378], [6.276, 5.446, 10.529], [9.773, 7.464, 6.048], [3.448, 8.718, 5.004], [9.188, 4.302, 8.177], [2.279, 2.837, 11.135], [3.411, 1.947, 6.662], [9.011, 6.011, 12.833], [0.634, 7.739, 5.158], [9.731, 3.262, 13.595], [2.069, 1.305, 7.321], [7.939, 7.777, 16.076], [1.566, 7.188, 12.256], [8.99, 9.572, 11.358], [0.79, 6.692, 10.888], [6.754, 2.777, 8.587], [2.666, 6.396, 5.956], [0.243, 10.16, 8.545], [8.953, 8.731, 9.949], [5.489, 2.122, 10.612], [0.433, 4.034, 14.309], [9.349, 5.873, 5.975], [5.841, 10.471, 9.165], [1.193, 8.669, 12.905], [0.86, 7.968, 9.903], [8.902, 1.745, 8.043], [4.982, 10.291, 12.291], [9.834, 4.478, 6.689], [3.874, 6.312, 10.295], [9.986, 2.009, 10.948], [8.789, 2.974, 10.368], [1.863, 9.152, 6.844], [10.144, 7.732, 7.625], [6.03, 9.548, 5.133], [9.42, 3.087, 5.883], [0.948, 4.583, 6.838], [9.185, 1.55, 6.443], [3.348, 5.159, 8.021], [5.444, 6.761, 10.177], [7.209, 9.273, 7.469], [2.166, 7.961, 5.729], [5.643, 8.015, 11.175], [10.252, 8.663, 8.95], [7.52, 6.579, 12.942], [1.078, 0.036, 7.205], [4.611, 9.432, 7.312], [5.838, 8.989, 8.267], [5.655, 7.423, 8.656], [9.87, 3.4, 17.044], [5.755, 8.367, 13.85], [1.701, 4.352, 22.944], [1.983, 3.969, 12.266], [2.276, 8.271, 17.19], [4.14, 0.842, 22.994], [9.327, 2.727, 18.921], [2.496, 3.604, 15.733], [1.736, 2.605, 20.987], [8.791, 2.424, 14.573], [1.7, 0.852, 22.94], [6.953, 7.846, 22.945], [1.383, 5.938, 15.865], [5.578, 4.346, 21.471], [0.329, 4.348, 21.468], [8.246, 6.095, 22.568], [7.156, 4.869, 15.298], [4.265, 2.501, 15.434], [7.672, 9.952, 18.056], [4.066, 2.655, 18.759], [8.251, 7.881, 19.213], [4.143, 4.344, 22.995], [5.577, 0.844, 21.472], [9.39, 0.847, 22.996], [2.184, 2.975, 18.33], [1.738, 9.596, 20.986], [9.893, 6.171, 17.428], [9.393, 4.346, 22.994], [7.77, 2.069, 17.773], [0.505, 7.97, 19.357], [9.709, 2.599, 21.178], [10.126, 9.155, 16.982], [10.267, 2.222, 12.512], [8.244, 9.594, 22.57], [9.714, 9.6, 21.181], [4.461, 2.594, 21.181], [2.561, 7.52, 18.929], [3.494, 6.377, 14.175], [6.988, 6.097, 20.985], [9.712, 6.097, 21.175], [2.774, 5.733, 18.18], [6.718, 8.124, 17.726], [4.729, 7.586, 18.914], [6.789, 6.782, 14.855], [8.243, 2.596, 22.571], [4.462, 9.593, 21.178], [6.989, 9.591, 20.987], [6.952, 4.348, 22.941], [1.702, 7.845, 22.938], [6.174, 0.773, 17.483], [1.738, 6.093, 20.982], [8.749, 5.897, 19.161], [6.94, 6.064, 18.067], [4.463, 6.094, 21.178], [0.326, 0.85, 21.471], [4.762, 3.81, 17.044], [5.376, 1.109, 19.297], [0.105, 4.444, 19.302], [9.497, 9.47, 18.888], [1.198, 4.376, 17.424], [9.394, 7.845, 22.991], [10.13, 0.841, 19.33], [0.329, 7.846, 21.466], [5.581, 7.844, 21.471], [2.993, 6.094, 22.567], [2.992, 2.596, 22.57], [4.142, 7.844, 22.995], [7.873, 3.216, 16.078], [2.994, 9.593, 22.569], [6.986, 2.595, 20.988], [6.949, 0.845, 22.941], [4.974, 5.612, 17.927], [8.783, 4.373, 12.847], [5.279, 6.936, 16.258], [2.42, 9.678, 12.591], [2.327, 4.923, 14.084], [3.657, 0.773, 14.322], [5.064, 4.3, 19.438], [8.053, 4.128, 19.368], [3.786, 8.773, 15.47], [4.359, 3.712, 13.767], [6.076, 3.737, 11.944], [6.269, 1.972, 15.687], [0.022, 7.486, 16.016], [4.137, 1.339, 17.127]]}, "structure_after_r2SCAN": {"cell_angstrom": [10.5, 10.5, 28.0], "elements": "O O O Si O Si Si Si O O O O O O Si O Si Si O O O O O O Si O Si O O Si Si Si O Si O O O Si Si O O O O O O O O Si O O O Si O Si O O O O O O Si O Si O Si O Si O Si O Si O O O O O O O Hf O O O O O O Hf Hf Hf O Hf O Hf O O Hf O O O O O O O O O O Hf O O Hf O O O O Hf O Hf Hf O O O O Hf O Hf O O Hf O O O Hf Hf O O Hf Hf Hf Hf O Hf Hf O O Hf O O O U O O O Nd O Nd O U O", "tags": "1010001111111110011110001100010101011111001110111010111000000010011100001121121121221222111112221212112112221122111122222121122111112122222122211111111111111", "positions_angstrom": [[1.444, 5.434, 10.073], [4.009, 0.845, 5.6], [1.073, 8.512, 14.49], [4.506, 9.771, 5.715], [3.148, 3.468, 6.067], [2.521, 4.906, 6.664], [2.966, 5.056, 9.589], [8.31, 3.044, 8.773], [5.407, 9.535, 16.732], [9.708, 6.21, 11.416], [9.196, 0.531, 10.836], [10.272, 9.126, 12.242], [3.142, 3.498, 9.988], [9.246, 6.645, 14.116], [3.564, 0.257, 12.661], [4.399, 2.02, 7.96], [7.486, 9.611, 5.906], [5.577, 1.646, 9.08], [0.87, 2.181, 10.242], [2.97, 1.324, 11.612], [7.587, 9.334, 12.138], [7.993, 0.663, 5.765], [10.472, 0.589, 6.149], [8.596, 8.468, 5.492], [6.014, 8.898, 12.34], [6.383, 5.361, 10.278], [9.773, 7.464, 6.048], [3.448, 8.718, 5.004], [9.188, 4.302, 8.177], [2.241, 2.632, 11.02], [3.411, 1.947, 6.662], [8.787, 5.896, 12.74], [0.634, 7.739, 5.158], [9.704, 3.232, 13.531], [2.069, 1.305, 7.321], [7.951, 7.815, 16.109], [1.462, 7.072, 12.273], [8.963, 9.526, 11.322], [0.697, 6.615, 10.88], [6.744, 2.76, 8.545], [2.666, 6.396, 5.956], [0.243, 10.16, 8.545], [8.938, 8.703, 9.91], [5.485, 2.179, 10.607], [0.334, 4.23, 14.058], [9.349, 5.873, 5.975], [5.833, 10.466, 9.178], [1.168, 8.597, 12.876], [0.825, 7.897, 9.902], [8.902, 1.745, 8.043], [5.006, 10.174, 12.211], [9.834, 4.478, 6.689], [3.939, 6.096, 10.35], [9.906, 1.955, 10.912], [8.754, 2.979, 10.35], [1.863, 9.152, 6.844], [10.144, 7.732, 7.625], [6.03, 9.548, 5.133], [9.42, 3.087, 5.883], [0.948, 4.583, 6.838], [9.185, 1.55, 6.443], [3.348, 5.159, 8.021], [5.476, 6.656, 10.111], [7.209, 9.273, 7.469], [2.166, 7.961, 5.729], [5.624, 7.864, 11.173], [10.254, 8.655, 8.944], [7.198, 6.219, 12.764], [1.078, 0.036, 7.205], [4.611, 9.432, 7.312], [5.838, 8.989, 8.267], [5.655, 7.423, 8.656], [9.769, 3.433, 17.032], [5.783, 8.293, 13.834], [1.656, 4.434, 22.891], [2.041, 3.707, 12.228], [2.164, 8.189, 17.036], [4.095, 0.925, 22.941], [9.198, 2.784, 18.931], [2.407, 3.564, 15.51], [1.691, 2.688, 20.935], [8.876, 2.385, 14.592], [1.655, 0.934, 22.888], [6.907, 7.929, 22.892], [1.141, 5.933, 15.745], [5.532, 4.428, 21.418], [0.284, 4.431, 21.416], [8.2, 6.177, 22.516], [7.165, 4.857, 15.361], [4.246, 2.482, 15.374], [7.62, 10.017, 17.941], [3.965, 2.717, 18.702], [8.154, 7.98, 19.183], [4.097, 4.427, 22.942], [5.532, 0.926, 21.419], [9.345, 0.93, 22.944], [2.088, 2.996, 18.21], [1.693, 9.679, 20.934], [9.86, 6.238, 17.48], [9.348, 4.429, 22.942], [7.652, 2.132, 17.775], [0.439, 8.078, 19.289], [9.664, 2.682, 21.126], [10.08, 9.198, 16.914], [10.241, 2.171, 12.467], [8.199, 9.677, 22.517], [9.669, 9.682, 21.128], [4.416, 2.677, 21.128], [2.461, 7.534, 18.837], [3.337, 6.455, 14.248], [6.942, 6.18, 20.933], [9.667, 6.18, 21.122], [2.642, 5.74, 18.09], [6.667, 8.181, 17.63], [4.549, 7.615, 18.78], [6.935, 6.748, 14.783], [8.198, 2.679, 22.519], [4.417, 9.676, 21.126], [6.943, 9.674, 20.935], [6.907, 4.431, 22.889], [1.657, 7.928, 22.885], [6.091, 0.803, 17.437], [1.693, 6.176, 20.93], [8.614, 5.991, 19.169], [6.831, 6.148, 18.094], [4.417, 6.177, 21.126], [0.281, 0.933, 21.418], [4.623, 3.864, 16.949], [5.28, 1.171, 19.23], [0.039, 4.478, 19.265], [9.41, 9.543, 18.85], [1.063, 4.42, 17.426], [9.349, 7.927, 22.938], [10.028, 0.908, 19.28], [0.284, 7.928, 21.414], [5.535, 7.926, 21.419], [2.948, 6.176, 22.514], [2.947, 2.679, 22.517], [4.097, 7.926, 22.942], [7.873, 3.182, 16.046], [2.948, 9.676, 22.516], [6.941, 2.678, 20.936], [6.904, 0.928, 22.889], [4.889, 5.655, 17.838], [8.643, 4.234, 12.762], [5.341, 6.944, 16.147], [2.512, 9.48, 12.659], [2.388, 4.857, 13.93], [3.695, 0.778, 14.197], [4.954, 4.374, 19.363], [7.961, 4.216, 19.35], [3.809, 8.653, 15.37], [4.342, 3.843, 13.716], [6.198, 3.852, 11.873], [6.224, 1.978, 15.62], [-0.026, 7.516, 16.035], [4.054, 1.403, 17.053]]}, "notes_on_the_results": {"known_limit": "Where our DFT code holds a lanthanide's 4f shell in the core, it uses pslibrary's PAW files with an added f projector. That projector was set by agreement with VASP, so a repeat in VASP isn't wholly independent. "}, "run_times": ["melt and quench of 2 cells with the learned potential PET-MAD, 64 runs (157 atoms): 1,991 to 5,179 s each on 4 vCPUs (AMD EPYC, Intel Xeon).", "r²SCAN relaxation in our DFT code, 126 runs (157 atoms): 367 to 2,082 s each on 16 vCPUs (AMD EPYC, Intel Xeon).", "HSE06 single point in our DFT code, 4 runs (157 atoms): 545 to 947 s each on 16 vCPUs (AMD EPYC)."]}